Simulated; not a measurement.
{"formula": "GaAs", "crystal": "GaAs", "space_group": "F-43m", "property": "how much a point defect lowers the lattice thermal conductivity", "of": {"defect": "W on Ga's site", "site": "4a (0, 0, 0)", "charge": 1, "unpaired_electrons": 2, "guest's_distance_from_that_site_in_r²SCAN_Å": 0.0, "masses_amu": {"W": 183.8, "Ga": 69.7}, "1e20_per_cm3_as_percent_of_the_atoms": 0.23}, "series": ["Defects on Ga's site in GaAs, at a charge of +1, as scatterers of heat", "W on Ga's site in GaAs, at each charge, as a scatterer of heat", "W on Ga's site in different crystals, at a charge of +1, as a scatterer of heat"], "method": {"programs": "VASP 6.6.1 for the forces, phono3py 4.13 for three-phonon scattering and the Boltzmann equation, FourPhonon 1.3 for four-phonon scattering, and our own scripts for the sum over the three lowest branches, isotope scattering (by Tamura's formula), relaxations, force constants and T-matrix", "steps": ["The defect's spin and starting structure were taken from a separate search of ours in VASP, among several structures. By that search's energies in r²SCAN, set against HSE06's band edges, this is its stable charge for Fermi levels from 0 to 0.89 eV above the valence-band top, in a gap of 1.36 eV.", "It was relaxed in r²SCAN in supercells of 64 and 216 sites, and from r²SCAN's structure in HSE06 and in PBEsol in 64, each at that method's own lattice constants, in a uniform background charge, with its spin held. Since one k-point can distort a defect in the small supercell, r²SCAN relaxed it there with 4 symmetric ones, and the force that one alone then leaves was taken out of the other two methods' relaxations. Its distances and stretching constants are given for the large supercell in r²SCAN, and for the small one in the other two. ", "In each of those, force constants were calculated for the guest and its first neighbours, and for any far-moved or spin-bearing atoms and their neighbours, by moves of ±0.02 Å, with symmetry used for equivalent atoms. In r²SCAN's small supercell that was done for the nearest 17 atoms, out to about the second neighbours, and every method takes the outer ones' part from there. HSE06 and PBEsol take the change from the small supercell to the large one from r²SCAN. Further out, to about 11 Å, the change in the force constants comes from the defect's strain and the pure crystal's third-order constants.", "Each phonon's rate of scattering is the T-matrix's, which holds to all orders for one defect in an endless crystal (after Mingo and others, 2010). It's averaged over the defect's orientations, multiplied by the concentration, and added to the phonon's other rates. A rate that is given for a frequency is a weighted mean over the phonons within about 12% of it, each scaled to it as the fourth power (or within about 20% and as the square, for the pure crystal's). So near a sharp resonance it can be far from the rate at that very frequency. Mass and bonds interfere, so their separate parts don't add up to the whole. A resonance here is a frequency at which one scattering channel's phase shift rises through an odd multiple of π/2, where that channel scatters as strongly as it can. It may be sharp or very broad, and is counted only if the shift goes on by at least 0.1π before it falls back. The shifts are found with the crystal's spectrum smoothed over about 0.2% of its highest frequency, so a resonance that needs a sharper feature of that spectrum, such as a flat band's edge, isn't counted. In 200 tests on coarser grids of frequencies and wavevectors, 96% gave the same result within 3%. In the others the lowest resonance moved by up to 60%, or was found on only one grid.", "The pure crystal was relaxed in each method, at 0 K and with no thermal expansion. HSE06's was relaxed in r²SCAN with the hybrid's change in the forces and stress added, as found in a supercell of 64 atoms.", "Its harmonic force constants come from moving each atom by ±0.02 Å, in r²SCAN in a supercell of 216 atoms. HSE06's and PBEsol's are those, plus the method's own difference from r²SCAN in 64 atoms. Each supercell has one k-point, away from Γ, and a cutoff of 420 eV. The host's Ga has its d shell in the PAW core. The dipoles' long-range part has VASP's Born charges in PBEsol, and the electronic permittivity in r²SCAN from our DFT code. It's multiplied by 1.01 in HSE06 and 0.88 in PBEsol, as fitted to their distant force constants.", "Its third- and fourth-order constants were fitted to the forces in small, randomly shaken supercells, in r²SCAN and in PBEsol. HSE06 has no fit of its own. It takes r²SCAN's, with the third order multiplied by 1.03, the ratio of the two methods' cubic forces in one shaken supercell.", "The conductivity is the lattice's alone, with three-phonon, four-phonon and natural isotope scattering, and is a mean over directions unless one is named. Relaxation times were summed over a mesh of 29,791 wavevectors, except in the three lowest branches, which our own script summed over 6,000 distinct ones that crowd towards Γ. There the three- and four-phonon rates are interpolated, with the three-phonon ones near Γ calculated on meshes two and four times as fine. For longer waves than were calculated, both are taken to fall as the square of the frequency. What the full solution of the Boltzmann equation adds to the relaxation times' result was taken from a mesh of 9,261 wavevectors, and the tunnelling between branches was added."], "known_error": "This method missed our pass mark against measurements at 300 K. For 11 impurities that give few free carriers, r²SCAN's added thermal resistivity is typically off by a factor of 1.6, either way, where the mark was 1.5. The worst three are off by 2.5 to 3, and the conductivity itself typically by 22%. Of 21 pairs of their samples that differ clearly, 15 are in the right order. A twelfth impurity gave no result. It's much worse for dopants that give free carriers. For five in Si, 3C-SiC and GaN, the measured added resistivity is typically four times r²SCAN's, and can be far more, probably because the carriers' own scattering is left out. So these values aren't those of a crystal with that many free carriers. The change in the force constants is cut off beyond the nearest atoms, in every method alike. Against r²SCAN's own forces for a frozen sound wave, on ten dopants, that put the bonds' part of the scattering off by about 10% in the middle of the acoustic band, and by a typical factor of 1.5 (2.7 at worst) at the lowest frequencies tested, either way. Against published calculations of 12 defects, r²SCAN's added resistivity is within 40% for nine. For three shallow dopants it's about two to four times smaller than theirs, which we haven't explained."}, "results": {"r²SCAN": {"mean_conductivity_at_300_K_without_free_carriers_W_per_m_K": {"pure": 43.2, "1e17 per cm³": 43.1, "1e18 per cm³": 42.8, "1e19 per cm³": 39.8, "1e20 per cm³": 26.8, "1e21 per cm³": 11.2}, "defects_per_cm3_that_lower_it_by": {"a tenth": 1.3e+19, "half": 1.9e+20}, "with_1e20_defects_per_cm3": {"fall_at_300_K_percent": 38, "added_thermal_resistivity_at_300_K_m_K_per_kW": 14, "conductivity_at_300_K_with_part_of_the_scattering_W_per_m_K": {"the change of mass alone": 27.5, "the change of the bonds alone": 34.4}, "other_conductivities_W_per_m_K": {"at 200 K": {"pure": 70.5, "with_defects": 37.3}, "at 400 K": {"pure": 30.7, "with_defects": 21.1}, "at 600 K": {"pure": 19.0, "with_defects": 14.6}, "with boundaries that limit free paths to 20 nm, at 300 K": {"pure": 7.19, "with_defects": 5.7}, "with boundaries that limit free paths to 100 nm, at 300 K": {"pure": 16.6, "with_defects": 11.1}, "with boundaries that limit free paths to 1000 nm, at 300 K": {"pure": 31.2, "with_defects": 18.6}}, "below_which_half_of_the_heat_is_carried_by_relaxation_times_at_300_K": {"frequency_THz": {"pure": 1.8}, "free_path_nm": {"pure": 190}}, "mean_scattering_rates_of_phonons_at_300_K_per_ns": {"0.5 THz": {"by_the_defects": 0.045, "by_their_mass_alone": 0.032, "by_their_bonds_alone": 0.014, "in_the_pure_crystal": 2.2}, "1 THz": {"by_the_defects": 0.94, "by_their_mass_alone": 0.85, "by_their_bonds_alone": 0.3, "in_the_pure_crystal": 4.8}, "1.5 THz": {"by_the_defects": 9.3, "by_their_mass_alone": 16, "by_their_bonds_alone": 2.3, "in_the_pure_crystal": 9.0}, "2 THz": {"by_the_defects": 46, "by_their_mass_alone": 61, "by_their_bonds_alone": 14, "in_the_pure_crystal": 30}, "3 THz": {"by_the_defects": 33, "by_their_mass_alone": 23, "by_their_bonds_alone": 21, "in_the_pure_crystal": 49}, "4 THz": {"by_the_defects": 22, "by_their_mass_alone": 7.9, "by_their_bonds_alone": 4.6, "in_the_pure_crystal": 85}}}, "lowest_resonance": "none up to 4.7 THz, below which over 90% of the pure crystal's heat is carried", "the_guest's_neighbours": [{"to": "4 As", "distance_Å": 2.45, "stretching_constant_eV_per_Å2": 9.8}], "Ga's_neighbours_in_the_pure_crystal": [{"to": "4 As", "distance_Å": 2.46, "stretching_constant_eV_per_Å2": 5.9}], "principal_stiffnesses_against_moving_that_atom_alone_eV_per_Å2": {"W": [17.2, 17.2, 17.2], "Ga in the pure crystal": [9.6, 9.6, 9.6]}}, "HSE06": {"mean_conductivity_at_300_K_without_free_carriers_W_per_m_K": {"pure": 46.9, "1e17 per cm³": 46.9, "1e18 per cm³": 46.4, "1e19 per cm³": 42.6, "1e20 per cm³": 27.9, "1e21 per cm³": 11.7}, "defects_per_cm3_that_lower_it_by": {"a tenth": 1.1e+19, "half": 1.7e+20}, "with_1e20_defects_per_cm3": {"fall_at_300_K_percent": 40, "added_thermal_resistivity_at_300_K_m_K_per_kW": 14, "conductivity_at_300_K_with_part_of_the_scattering_W_per_m_K": {"the change of mass alone": 29.4, "the change of the bonds alone": 36.9}, "other_conductivities_W_per_m_K": {"at 200 K": {"pure": 76.5, "with_defects": 38.7}, "at 400 K": {"pure": 33.4, "with_defects": 22.1}, "at 600 K": {"pure": 20.8, "with_defects": 15.5}, "with boundaries that limit free paths to 20 nm, at 300 K": {"pure": 7.42, "with_defects": 5.76}, "with boundaries that limit free paths to 100 nm, at 300 K": {"pure": 17.3, "with_defects": 11.2}, "with boundaries that limit free paths to 1000 nm, at 300 K": {"pure": 33.3, "with_defects": 18.9}}, "below_which_half_of_the_heat_is_carried_by_relaxation_times_at_300_K": {"frequency_THz": {"pure": 1.8}, "free_path_nm": {"pure": 220}}, "mean_scattering_rates_of_phonons_at_300_K_per_ns": {"0.5 THz": {"by_the_defects": 0.044, "by_their_mass_alone": 0.03, "by_their_bonds_alone": 0.015, "in_the_pure_crystal": 1.9}, "1 THz": {"by_the_defects": 0.94, "by_their_mass_alone": 0.79, "by_their_bonds_alone": 0.31, "in_the_pure_crystal": 4.4}, "1.5 THz": {"by_the_defects": 9.8, "by_their_mass_alone": 14, "by_their_bonds_alone": 2.3, "in_the_pure_crystal": 7.9}, "2 THz": {"by_the_defects": 60, "by_their_mass_alone": 66, "by_their_bonds_alone": 14, "in_the_pure_crystal": 27}, "3 THz": {"by_the_defects": 35, "by_their_mass_alone": 23, "by_their_bonds_alone": 21, "in_the_pure_crystal": 50}, "4 THz": {"by_the_defects": 19, "by_their_mass_alone": 6.9, "by_their_bonds_alone": 3.9, "in_the_pure_crystal": 70}}}, "lowest_resonance": "none up to 4.8 THz, below which over 90% of the pure crystal's heat is carried", "the_guest's_neighbours": [{"to": "4 As", "distance_Å": 2.46, "stretching_constant_eV_per_Å2": 9.9}], "Ga's_neighbours_in_the_pure_crystal": [{"to": "4 As", "distance_Å": 2.45, "stretching_constant_eV_per_Å2": 6.1}], "principal_stiffnesses_against_moving_that_atom_alone_eV_per_Å2": {"W": [17.1, 17.1, 17.1], "Ga in the pure crystal": [10.0, 10.0, 10.0]}}, "PBEsol": {"mean_conductivity_at_300_K_without_free_carriers_W_per_m_K": {"pure": 36.9, "1e17 per cm³": 36.9, "1e18 per cm³": 36.5, "1e19 per cm³": 33.6, "1e20 per cm³": 22.6, "1e21 per cm³": 10.1}, "defects_per_cm3_that_lower_it_by": {"a tenth": 1.1e+19, "half": 2e+20}, "with_1e20_defects_per_cm3": {"fall_at_300_K_percent": 39, "added_thermal_resistivity_at_300_K_m_K_per_kW": 17, "conductivity_at_300_K_with_part_of_the_scattering_W_per_m_K": {"the change of mass alone": 24.1, "the change of the bonds alone": 28.2}, "other_conductivities_W_per_m_K": {"at 200 K": {"pure": 61.0, "with_defects": 32.0}, "at 400 K": {"pure": 26.2, "with_defects": 17.7}, "at 600 K": {"pure": 16.1, "with_defects": 12.2}, "with boundaries that limit free paths to 20 nm, at 300 K": {"pure": 6.14, "with_defects": 4.81}, "with boundaries that limit free paths to 100 nm, at 300 K": {"pure": 13.6, "with_defects": 9.02}, "with boundaries that limit free paths to 1000 nm, at 300 K": {"pure": 25.8, "with_defects": 15.0}}, "below_which_half_of_the_heat_is_carried_by_relaxation_times_at_300_K": {"frequency_THz": {"pure": 1.6}, "free_path_nm": {"pure": 250}}, "mean_scattering_rates_of_phonons_at_300_K_per_ns": {"0.5 THz": {"by_the_defects": 0.064, "by_their_mass_alone": 0.041, "by_their_bonds_alone": 0.026, "in_the_pure_crystal": 1.9}, "1 THz": {"by_the_defects": 1.5, "by_their_mass_alone": 1.2, "by_their_bonds_alone": 0.63, "in_the_pure_crystal": 5.0}, "1.5 THz": {"by_the_defects": 21, "by_their_mass_alone": 37, "by_their_bonds_alone": 6.7, "in_the_pure_crystal": 11}, "2 THz": {"by_the_defects": 53, "by_their_mass_alone": 39, "by_their_bonds_alone": 29, "in_the_pure_crystal": 44}, "3 THz": {"by_the_defects": 43, "by_their_mass_alone": 21, "by_their_bonds_alone": 29, "in_the_pure_crystal": 70}, "4 THz": {"by_the_defects": 36, "by_their_mass_alone": 12, "by_their_bonds_alone": 8.9, "in_the_pure_crystal": 130}}}, "lowest_resonance": "none up to 4.3 THz, below which over 90% of the pure crystal's heat is carried", "the_guest's_neighbours": [{"to": "4 As", "distance_Å": 2.44, "stretching_constant_eV_per_Å2": 10.2}], "Ga's_neighbours_in_the_pure_crystal": [{"to": "4 As", "distance_Å": 2.46, "stretching_constant_eV_per_Å2": 5.9}], "principal_stiffnesses_against_moving_that_atom_alone_eV_per_Å2": {"W": [17.6, 17.6, 17.6], "Ga in the pure crystal": [9.3, 9.3, 9.3]}}}, "agreement": "At 300 K, 1e20 of these defects per cm³ lower the mean conductivity by 38% in r²SCAN, 40% in HSE06 and 39% in PBEsol. So the methods roughly agree on the added resistivity, whose largest value is 1.21 times the smallest. Beside that of the Ga that it replaces, the guest's mean stiffness is 79% higher in r²SCAN, 71% higher in HSE06 and 88% higher in PBEsol. In every method the change of mass alone scatters more than that of the bonds. None of them has a resonance in the range that was searched.", "structure": {"host": {"cell_in_Å": {"r²SCAN": {"a": 5.672}, "HSE06": {"a": 5.667}, "PBEsol": {"a": 5.683}}, "sites_in_r²SCAN": [["Ga", "4a", 0.0, 0.0, 0.0], ["As", "4c", 0.25, 0.25, 0.25]], "starting_structure": "a measured one from the Crystallography Open Database"}, "the_guest's_place_in_r²SCAN_as_fractions_of_the_cell": [0.0, 0.0, 0.0], "nearby_atoms_in_r²SCAN_in_Å_from_the_guest_with_x_along_a_and_y_in_the_plane_of_a_and_b": [["W", 0.0, 0.0, 0.0], ["As", 1.42, 1.42, 1.42], ["As", -1.42, -1.42, 1.42], ["As", -1.42, 1.42, -1.42], ["As", 1.42, -1.42, -1.42], ["Ga", 2.86, 2.86, -0.03], ["Ga", -2.86, -2.86, -0.03], ["Ga", -2.86, -0.03, -2.86], ["Ga", 0.03, 2.86, -2.86], ["Ga", 2.86, -0.03, 2.86], ["Ga", 0.03, -2.86, 2.86], ["Ga", 2.86, -2.86, 0.03], ["Ga", -0.03, -2.86, -2.86], ["Ga", 2.86, 0.03, -2.86], ["Ga", -2.86, 2.86, 0.03], ["Ga", -2.86, 0.03, 2.86], ["Ga", -0.03, 2.86, 2.86]]}, "notes": {"on all the methods": ["These values are for this defect alone, spread at random, with no clusters or precipitates. The higher concentrations may be far more than the crystal can dissolve.", "A charged defect comes with free carriers or with other defects that balance its charge, and their own scattering is left out, as is any heat that carriers conduct. For a shallow dopant, the free carriers can scatter more than the dopant does.", "The charge's pull on the ions is included only within the supercell. In 16 tests in r²SCAN, carrying it on to 11 Å by Coulomb's law typically raised the added resistivity by about 10% (from −4 to +21%), so it's probably a little low here, unless other charges screen that pull. The rates at the lowest frequencies typically rose by half, and at most nearly threefold, while some others fell. In 56 more tests it moved the lowest resonance by over 10% in about a tenth, and at most by a factor of two.", "Scattering by the defect's spin, or by its hopping between equivalent distortions, is left out.", "Spin–orbit coupling is left out.", "In r²SCAN, the added resistivity at 1e20 per cm³ changes by 1% without the finest mesh of wavevectors, by relaxation times, and by 6% if the second neighbours' own force constants come from the strain alone.", "The pure crystal's own force constants and scattering rates were calculated once beforehand, in 113 core-hours, which the runs below leave out.", "VASP prints its BRMIX warning once in a charged cell's first, rough run, since that starts from neutral atoms' density. That one is harmless."], "on r²SCAN": ["Left free, it lost some of the symmetry of r²SCAN's structure in the small supercell, but gained under 1 meV by that. The single k-point lacks that symmetry too and is the likely cause, so it was relaxed again with the symmetry held, and that is the structure used."]}, "run_times": ["r²SCAN relaxation in VASP, 3 runs (64 to 216 atoms): 575 to 1,645 s each on 32 vCPUs (AMD EPYC, Intel Xeon).", "r²SCAN relaxation in VASP (64 atoms): 99 s on 16 vCPUs (Intel Xeon).", "r²SCAN force constants in VASP (64 atoms): 1,485 s on 16 vCPUs (AMD EPYC).", "the change in the force constants, and the supercell's stability, 4 runs: 1 to 2 s each on 4 vCPUs (AMD EPYC, Intel Xeon).", "r²SCAN force constants in VASP, 2 runs (216 atoms): 1,646 to 2,847 s each on 32 vCPUs (Intel Xeon).", "the change in the force constants, matched between the supercells, 3 runs: 1 to 2 s each on 4 vCPUs (Intel Xeon).", "the T-matrix, and the Boltzmann equation in phono3py, 3 runs: 369 to 408 s each on 16 vCPUs (AMD EPYC).", "the scattering's phase shifts, for any resonances, 3 runs: 66 to 92 s each on 16 vCPUs (AMD EPYC, Intel Xeon).", "HSE06 relaxation in VASP (64 atoms): 565 s on 16 vCPUs (AMD EPYC).", "HSE06 single point, with the orbitals' phases, in VASP (64 atoms): 409 s on 16 vCPUs (Intel Xeon).", "HSE06 force constants in VASP, 2 runs (64 atoms): 1,285 to 1,578 s each on 16 vCPUs (AMD EPYC, Intel Xeon).", "PBEsol relaxation in VASP (64 atoms): 162 s on 16 vCPUs (AMD EPYC).", "PBEsol force constants in VASP (64 atoms): 381 s on 16 vCPUs (Intel Xeon)."]}